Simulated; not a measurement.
{"formula": "Sr4In3", "space_group": "R-3", "property": "plasma frequency and Fermi velocity", "method": {"name": "r²SCAN", "program": "The DFT code and BoltzTraP2 26.3.1", "known_error": "In our tests on 28 metals, its plasma frequencies missed the measured ones by 13% in the median and were mostly too high, most of all in the magnets Fe and FeSn, at 1.7 and 2.6 times the measured."}, "notes": ["BoltzTraP2 interpolated the bands from 1850 irreducible k-points. The sums over the Fermi surface are at 300 K, without spin–orbit coupling. The plasma frequency is Drude's, unscreened. All electrons are taken to have one mean free path λ, which isn't calculated. Correlations that make electrons heavier are left out."], "values": {"plasma_frequency_eV": 2.24, "rms_fermi_velocity_1e5_m_per_s": 3.35, "resistivity_times_mean_free_path_1e-16_ohm_m2": 35.6, "lowest_plasma_frequency_eV": 2.17, "highest_plasma_frequency_eV": 2.37, "resistivity_times_mean_free_path_along_best_axis_1e-16_ohm_m2": 31.6, "resistivity_times_mean_free_path_along_worst_axis_1e-16_ohm_m2": 38.0}, "structure": {"cell": {"a": 15.541, "c": 7.072}, "sites": [["Sr", "3a", 0, 0, 0], ["Sr", "3b", 0, 0, 0.5], ["Sr", "18f", 0.053, 0.2558, 0.1651], ["In", "18f", 0.046, 0.2188, 0.6707]], "relaxed_in": "r²SCAN", "starting_structure": "a calculated one from the Alexandria database"}, "ground_state": {"method": "r²SCAN", "program": "dft", "energy_above_hull_meV_per_atom": 46, "magnetic_order": "none"}, "notes_on_the_results": {"notes": ["The plasma frequency is 2.17 eV in the ab plane and 2.37 along c, with a root mean square of 2.24. On their own k-mesh, these sums have 0.60 states per eV and atom at the Fermi level.", "The resistivity times λ is 38.0 × 10⁻¹⁶ Ω m² in the ab plane and 31.6 along c, with a harmonic mean of 35.6."]}, "run_times": {"this_property": ["r²SCAN single point with band energies, 9 runs (14 atoms, 112 k-points): from 10 s (bands at 32 k-points) to 2.5 min (bands at 1,850 k-points) on 16 vCPUs (AMD EPYC), summing to 7.2 min.", "BoltzTraP2, band interpolation and Boltzmann transport, 5 runs (14 atoms, 7 bands): from 2 s (86 irreducible k-points) to 17 s (1,850 irreducible k-points) on 4 vCPUs (AMD EPYC), summing to 29 s.", "Together these used 2.0 vCPU-hours."]}}